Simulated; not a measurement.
{"formula": "CaMn4P12", "space_group": "Im-3", "property": "magnetic ground state among collinear orders", "method": {"name": "r²SCAN", "program": "dft", "known_error": "On metals of V to Ni other than oxides and halides in our tests, it told rightly whether a magnet has a net moment or is an antiferromagnet in 82 of 96, made strong magnets' net moments 14% too large on average, and gave moments to 13 of 22 that have no magnetic order. Its competing phases and elements may have used any of our builds. Put on one zero, their energies agreed within 0.13 meV per atom in nine of ten, but about one magnetic run in fifty ended in another state."}, "notes": ["The moments are spins alone, and a site's is that within a sphere whose radius is about 0.4 of its atom's shortest bond.", "Moments that are too large can reverse the polarisation's sign, as they do in iron.", "In our tests r²SCAN made most magnetic metals' net moments too large, a few by over half. A weak moment can be several times too large, and even a large one may not be real."], "caution": "Some of these results are doubtful; see the notes after them.", "values": {"magnetic_order": "ferromagnetic", "kind_of_order_is_decided_in_this_method": true, "net_moment_μB_per_formula_unit": 5.93, "magnetisation_T": 0.27, "site_moments_μB": {"Ca": -0.08, "Mn": 1.7, "P": -0.06}, "spin_polarisation_at_fermi_level_percent": -95, "list_of_orders": [{"order": "parallel spins", "energy_meV_per_magnetic_atom": 0}, {"order": "spins opposed in 1/6 of the Mn–Mn pairs at 3.98 Å and 1/3 at 5.63 Å", "energy_meV_per_magnetic_atom": 35}, {"order": "spins opposed in 1/3 of the Mn–Mn pairs at 3.98 Å and half at 5.63 Å", "energy_meV_per_magnetic_atom": 47}, {"order": "spins opposed in 2/3 of the Mn–Mn pairs at 3.98 Å and 2/3 at 5.63 Å", "energy_meV_per_magnetic_atom": 47}, {"order": "spins opposed in all of the Mn–Mn pairs at 3.98 Å and none at 5.63 Å", "energy_meV_per_magnetic_atom": 68}]}, "structure": {"cell": {"a": 7.962}, "sites": [["Ca", "2a", 0, 0, 0], ["Mn", "8c", 0.25, 0.25, 0.25], ["P", "24g", 0, 0.1434, 0.3547]], "relaxed_in": "r²SCAN", "starting_structure": "a calculated one from the Alexandria database"}, "ground_state": {"method": "r²SCAN", "program": "dft", "energy_above_hull_meV_per_atom": 81}, "notes_on_the_results": {"notes": ["By their coarse meshes of k-points, the list's energies can be several meV off.", "The polarisation is averaged over about 0.1 eV, and is negative since it favours the minority spin.", "This is the lowest state found from 11 collinear starts. The list's distances and energies, per Mn, are from rougher runs with fewer k-points, on the structure relaxed from parallel spins. With the two compared states relaxed and with the full k-points, the best other state of short period (spins opposed in 2/3 of the pairs at 3.98 Å and 2/3 at 5.63 Å) lies 38 meV per Mn higher. An order that turns over less often, as with two layers up and two down, or unevenly, as with one spin in four, lies closer to parallel spins, at +30 meV per Mn with the full k-points, but isn't counted as the best other state. The list leaves out further states, from +59 up."]}}